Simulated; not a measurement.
{"formula": "Cu8AuZn4", "space_group": "Pmm2", "property": "optical response and colour of a metal", "method": {"name": "r²SCAN", "program": "dft", "known_error": "In our tests on 21 metals, its reflectance near 633 nm missed the measured one by 4 percentage points in the median, but by 19 to 28 in copper, TiN and AuAl₂, and in an earlier test by 38 in VN."}, "notes": ["The spectrum is that of independent particles, without local fields or spin–orbit coupling. The free electrons' damping isn't calculated, but taken as 0.1 eV. The transitions between bands are smeared by 0.1 eV, and their lifetimes, which would smooth peaks and dips, are left out.", "A reflectance is a flat surface's at normal incidence, and the colour is that of its mirror reflection in daylight. They and ε are means over polarisations. The film is free-standing and has that mean ε, and the sunlight is AM1.5G. The sphere is far smaller than the wavelength, and a value for a range is a mean over photon energy.", "r²SCAN puts the filled d bands of Cu too high, so any transitions from them begin too low, in a true metal by some tenths of an eV.", "The lowest plasmon is taken as the first energy at which ε₁ rises through zero with an ε₂ under 2, or under 5 if that zero is sharp. The strongest peak of energy loss can lie far higher. Over 8 eV ε₁ often grazes zero, so the plasmon can be many eV wide, and another zero could have counted. Its energy hasn't been tested against measurement."], "caution": "The crystal's structure or ground state is in some doubt; see the notes after the results.", "values": {"unscreened_plasma_energy_of_free_electrons_eV": 7.03, "least_unscreened_plasma_energy_over_polarisations_eV": 6.31, "polarisation_of_plasmon_and_onset": "along b", "lowest_plasmon_eV": 11.81, "interband_onset_eV": null, "reflectance_percent": {"450 nm": 59, "550 nm": 70, "633 nm": 80, "650 nm": 81}, "permittivity_at_633_nm": {"ε1": -16, "ε2": 8.9}, "interband_ε2": {"0.5 eV": 98, "0.75 eV": 49, "1 eV": 28, "1.25 eV": 22, "1.5 eV": 16, "2 eV": 8.1, "3 eV": 8.0, "5 eV": 5.7}, "plasmonic_quality_−ε1/ε2_at_633_nm": 1.8, "colour_CIELAB": {"L*": 87, "a*": 4, "b*": 10, "C*": 11}, "sunlight_absorbed_by_an_opaque_piece_percent": 21, "daylight_through_a_10_nm_film_percent": 37, "width_of_hyperbolic_range_eV": 0.0, "absorption_of_a_small_sphere_in_water_um2_per_um3": {"400 to 700 nm": 23, "700 to 1350 nm": 2.0}, "mean_interband_ε2_from_800_to_2500_nm": 37}, "structure": {"cell": {"a": 2.69, "b": 4.125, "c": 15.076}, "sites": [["Cu", "1a", 0, 0, 0], ["Cu", "1a", 0, 0, 0.2798], ["Cu", "1b", 0, 0.5, 0.0948], ["Cu", "1b", 0, 0.5, 0.7106], ["Cu", "1c", 0.5, 0, 0.4144], ["Cu", "1c", 0.5, 0, 0.6825], ["Cu", "1d", 0.5, 0.5, 0.245], ["Cu", "1d", 0.5, 0.5, 0.5631], ["Au", "1a", 0, 0, 0.8322], ["Zn", "1a", 0, 0, 0.5481], ["Zn", "1b", 0, 0.5, 0.3971], ["Zn", "1c", 0.5, 0, 0.1407], ["Zn", "1d", 0.5, 0.5, 0.9367]], "relaxed_in": "r²SCAN", "starting_structure": "a calculated one from the Alexandria database"}, "ground_state": {"method": "r²SCAN", "program": "dft", "energy_above_hull_meV_per_atom": 72, "magnetic_order": "none"}, "notes_on_the_results": {"notes": ["The free electrons' plasma energy is 7.03 eV (7.1 along a, 7.6 along b and 6.3 along c). The plasmon is given for light polarised along b, where the crystal conducts best. With the transitions between bands, the lowest plasmon lies at 11.81 eV, where that polarisation's ε₁ rises through zero and ε₂, with the free electrons' part, is 1.6.", "For light polarised along b, the ε₂ of the transitions between bands is already over 1 at 0.3 eV, the lowest energy that is looked at, so no onset is given. A clear window, in which it stays under 1 just above the plasmon, is looked for only where the plasmon lies under 5 eV.", "At 633 nm, depending on the polarisation, it reflects 84% along a, 83% along b and 74% along c, a contrast of 10 points.", "The absorption of a small sphere of it in water has no strong, clear peak between 0.5 and 5 eV, but rises to 90 μm² per μm³ by 5 eV. The sphere's plasmon needs ε₁ near −3.5 and a small ε₂.", "The remaining notes are on the crystal's structure and ground state.", "The crystal's relaxation moved far from the starting structure."]}, "run_times": {"this_property": ["r²SCAN single point with independent-particle optics (13 atoms, 352 k-points, 176-point k-mesh for the optics, 167 bands, k·p interpolation between the k-points): 3.3 min on 4 vCPUs (AMD EPYC)."]}}